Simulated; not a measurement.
{"material": "amorphous SiO₂/largely crystalline HfO₂ with an oxide layer of 75% Ti and 25% Sr", "family": "dipole layers between amorphous silica and largely crystalline hafnia", "design": {"dopant": "Ti", "codopant": "Sr", "share": 25}, "added_cations_1e14_per_cm2": {"Sr": 1.81, "Ti": 5.44}, "method": "Learned potentials made this structure. NEP89 quenched the two films, and PET-MAD relaxed them, and then, with every mass set to 25 u, melted the middle of the stack at 5000 K, held it at 3200 K for 4.5 ps, cooled it to 1400 K in 9 ps and then to 100 K, and relaxed it. r²SCAN at 500 eV (PAW, Γ point, dipole correction) then relaxed it for up to 12 steps, towards 0.12 eV/Å. Atoms tagged 0 stayed where the potentials put them, and those tagged 2 moved as one body. The undoped stacks' and crystalline oxides' values were calculated beforehand in the DFT code, with the same PAW files. A threshold shift is the vacuum step of a blank, which is the same stack with a layer of HfO₂, less this stack's.", "check_against_measurements": "This method missed its check: for six elements, differences between mean shifts were 0.32 V off, where 0.25 was allowed and predicting no change gives 0.44. That supports a large change's direction, and not its size. The other quantities are unchecked. Measured with Sr alone, in other stacks: the most negative of five caps of unknown dose (Kirsch et al., Applied Physics Letters, 2008), whose shifts were 0.25 to 0.6 V in size (Sivasubramani et al., VLSI Symposium 2007). Measured with Ti alone, in other stacks: about +0.25 V for 1 nm of its oxide (Maeng et al., Applied Physics Letters 96, 082905, 2010).", "limits": "There is no silicon channel, gate metal or fixed charge, and the layer was put at the interface by hand. The potentials have no explicit long-range electrostatics. PET-MAD's energies favour large dipoles more than r²SCAN's do, so it probably exaggerates differences between layers. The slab's free faces can set its gap. The melt's height is fixed by an assumed volume for each oxide, which the added thickness mostly repeats.", "note": "This is one small glass. Its step scatters from glass to glass by 0.6 to 1.2 V, depending on the layer, so only the mean of many is a prediction. A state's shares are as the DFT code divides it among the atoms, and another division would give other shares.", "zero_of_the_shifts": "The blank only adds HfO₂ to HfO₂, which should shift nothing, yet its vacuum step lies 0.26 ± 0.05 V from that of the stack with no layer, for an unknown cause. So the zero of these shifts is unsure by about that much, and those from the blank were mostly more negative than the measured ones.", "threshold_shift_of_all_cells_V": {"mean": -0.443, "standard_error": 0.079, "cells": 128, "mean_from_the_stack_with_no_layer": -0.178}, "r2SCAN": {"vacuum_step_hafnia_less_silica_eV": -1.404, "slab_gap_eV": 3.286, "highest_filled_state_shares": {"O": 0.93, "Si": 0.0, "Hf": 0.02, "Sr": 0.0, "Ti": 0.04}, "lowest_empty_state_shares": {"O": 0.21, "Si": 0.0, "Hf": 0.01, "Sr": 0.0, "Ti": 0.77}, "threshold_shift_V": -0.524, "largest_force_left_eV_per_angstrom": 0.114, "dopants": {"Sr": {"effective_coordination_number": 5.81, "oxygen_bond_angstrom": 2.582, "share_of_its_oxygens_on_Si": 0.31, "share_of_its_oxygens_on_Hf": 0.46}, "Ti": {"effective_coordination_number": 4.35, "oxygen_bond_angstrom": 1.877, "share_of_its_oxygens_on_Si": 0.3, "share_of_its_oxygens_on_Hf": 0.48}}, "Si_O_Si_bridges": 44, "oxygens_on_one_Si": 8, "O_O_bonds": 0}, "structure_from_the_learned_potentials": {"cell_angstrom": [10.5, 10.5, 29.0], "elements": "O O O O Si O O Si Si Si O O Si O O O O Si Si O O O O O Si Si O Si O O O O O Si Si Si O Si Si Si Si O O O O O O Si O O O O O O O O O O Si Si Si O O Si O O Si O O O Si O O O O O Hf O O Hf O O O O Hf O O O O O O O Hf O Hf O Hf O O Hf O O Hf Hf Hf Hf O Hf Hf O O Hf O O Hf O O O O O O Hf Hf O Hf O O O O O Hf Hf Hf O O Hf O Hf O O Hf O O O O Sr O O Ti O O Sr Ti O O O Ti O Ti O Ti O Ti O O O", "tags": "1011010000011000100100010110010101111111100011011001010111101110100100012111122221221221111122111222111211122112121221212111211212122222122112221111111111111111111111", "positions_angstrom": [[2.345, 6.873, 10.327], [8.428, 9.501, 7.542], [1.293, 2.6, 9.717], [9.491, 4.019, 16.156], [6.46, 1.243, 6.065], [4.792, 7.802, 10.391], [7.334, 5.438, 5.782], [0.918, 10.482, 6.579], [5.293, 10.36, 8.31], [8.407, 6.592, 6.241], [3.147, 2.494, 6.148], [9.286, 5.08, 12.939], [5.869, 8.964, 10.613], [2.041, 4.934, 6.118], [6.105, 4.55, 8.032], [6.341, 0.931, 7.658], [5.275, 10.324, 9.908], [0.314, 2.493, 8.392], [7.405, 8.448, 8.237], [1.494, 10.066, 10.289], [0.814, 1.424, 7.302], [8.409, 8.034, 5.41], [5.873, 8.886, 7.849], [4.497, 5.293, 10.174], [0.693, 5.272, 6.986], [5.926, 1.343, 14.367], [5.859, 1.933, 12.777], [3.574, 0.929, 6.194], [9.287, 2.164, 8.785], [5.384, 2.98, 10.157], [3.861, 0.274, 7.669], [4.537, 1.363, 15.168], [2.281, 0.068, 5.681], [0.316, 9.503, 9.332], [2.389, 7.484, 13.134], [0.24, 5.247, 12.186], [0.199, 7.74, 16.368], [0.884, 6.648, 9.717], [9.009, 1.384, 10.208], [7.606, 5.442, 12.884], [1.672, 10.19, 11.899], [7.872, 6.982, 7.733], [10.147, 10.115, 5.631], [5.003, 0.852, 5.395], [6.028, 9.274, 12.161], [10.479, 7.981, 9.737], [0.218, 3.897, 7.651], [6.427, 2.738, 11.447], [2.022, 1.327, 12.058], [9.927, 5.966, 6.215], [1.153, 6.205, 8.214], [2.594, 8.917, 12.322], [7.592, 0.254, 5.405], [1.032, 6.491, 12.927], [3.555, 4.084, 8.159], [7.541, 1.759, 10.744], [3.626, 6.583, 12.498], [6.988, 4.25, 11.911], [1.029, 2.44, 11.335], [6.264, 4.364, 6.4], [3.851, 6.598, 10.853], [9.508, 10.381, 9.78], [0.056, 5.571, 10.609], [4.898, 4.13, 9.072], [0.418, 9.977, 12.868], [6.743, 2.852, 5.95], [3.355, 4.049, 6.533], [9.998, 1.929, 11.382], [0.94, 9.397, 7.783], [4.732, 4.597, 5.845], [8.635, 9.6, 5.932], [7.287, 8.551, 9.865], [4.676, 9.42, 21.789], [7.09, 2.297, 15.051], [8.438, 2.444, 17.939], [5.725, 2.401, 17.919], [9.811, 4.164, 18.214], [7.445, 0.674, 23.549], [2.147, 9.419, 21.583], [0.905, 2.421, 23.171], [7.444, 7.676, 23.561], [8.536, 0.637, 19.879], [7.444, 4.169, 23.555], [5.001, 4.175, 23.598], [9.793, 0.666, 18.26], [5.001, 7.669, 23.6], [4.68, 2.423, 21.784], [8.529, 7.68, 19.969], [3.195, 2.361, 17.789], [8.537, 4.176, 19.902], [3.304, 4.079, 19.872], [0.821, 7.649, 19.75], [6.15, 2.421, 23.178], [9.923, 9.42, 21.792], [4.546, 4.149, 18.107], [3.036, 9.201, 17.606], [7.112, 2.462, 19.473], [5.003, 0.673, 23.6], [7.396, 5.929, 21.6], [6.148, 9.42, 23.181], [0.785, 4.063, 19.708], [3.345, 7.798, 19.871], [7.102, 9.394, 19.49], [0.899, 5.921, 23.174], [1.894, 2.38, 19.419], [1.939, 9.411, 19.484], [0.802, 0.682, 19.777], [3.562, 7.671, 22.069], [6.144, 5.922, 23.181], [0.49, 9.494, 18.012], [8.948, 0.534, 16.297], [8.809, 7.673, 22.082], [3.364, 0.577, 19.758], [7.394, 9.422, 21.596], [7.19, 5.94, 19.441], [4.679, 5.923, 21.781], [10.257, 4.175, 23.602], [8.794, 8.952, 14.795], [2.198, 7.674, 23.547], [4.59, 7.242, 16.013], [9.925, 5.924, 21.788], [1.923, 5.836, 19.498], [4.636, 0.755, 18.124], [8.412, 9.221, 17.937], [3.565, 4.172, 22.066], [1.076, 10.362, 15.397], [4.636, 4.449, 16.07], [2.151, 2.424, 21.583], [8.489, 10.328, 12.771], [2.198, 4.168, 23.54], [4.499, 7.63, 18.019], [3.566, 0.671, 22.066], [8.812, 4.173, 22.081], [10.258, 0.672, 23.6], [9.927, 2.425, 21.788], [0.903, 9.419, 23.173], [8.576, 5.976, 17.974], [8.815, 0.672, 22.078], [2.198, 0.669, 23.537], [3.332, 5.926, 18.085], [9.923, 7.6, 18.311], [2.148, 5.928, 21.587], [10.256, 7.669, 23.605], [7.4, 2.427, 21.594], [6.018, 4.217, 19.628], [2.294, 2.107, 15.357], [5.999, 7.689, 19.478], [0.473, 2.324, 17.83], [7.456, 9.314, 16.188], [5.803, 9.595, 17.617], [7.653, 7.067, 12.675], [9.221, 6.318, 15.211], [1.604, 8.839, 16.135], [1.109, 3.835, 12.213], [6.0, 0.649, 19.666], [2.326, 7.895, 14.691], [8.732, 2.371, 15.764], [6.533, 10.24, 14.636], [7.475, 9.016, 13.244], [0.532, 5.823, 18.018], [5.699, 5.884, 15.808], [7.139, 7.622, 16.05], [9.84, 0.028, 14.217], [5.89, 5.846, 17.746], [9.905, 1.86, 14.393], [6.97, 5.318, 14.394]]}, "structure_after_r2SCAN": {"cell_angstrom": [10.5, 10.5, 29.0], "elements": "O O O O Si O O Si Si Si O O Si O O O O Si Si O O O O O Si Si O Si O O O O O Si Si Si O Si Si Si Si O O O O O O Si O O O O O O O O O O Si Si Si O O Si O O Si O O O Si O O O O O Hf O O Hf O O O O Hf O O O O O O O Hf O Hf O Hf O O Hf O O Hf Hf Hf Hf O Hf Hf O O Hf O O Hf O O O O O O Hf Hf O Hf O O O O O Hf Hf Hf O O Hf O Hf O O Hf O O O O Sr O O Ti O O Sr Ti O O O Ti O Ti O Ti O Ti O O O", "tags": "1011010000011000100100010110010101111111100011011001010111101110100100012111122221221221111122111222111211122112121221212111211212122222122112221111111111111111111111", "positions_angstrom": [[2.424, 6.853, 10.292], [8.428, 9.501, 7.542], [1.336, 2.537, 9.686], [9.81, 3.864, 15.728], [6.46, 1.243, 6.065], [4.847, 7.761, 10.245], [7.334, 5.438, 5.782], [0.918, 10.482, 6.579], [5.293, 10.36, 8.31], [8.407, 6.592, 6.241], [3.147, 2.494, 6.148], [9.436, 4.906, 12.74], [5.872, 8.942, 10.575], [2.041, 4.934, 6.118], [6.105, 4.55, 8.032], [6.341, 0.931, 7.658], [5.264, 10.313, 9.913], [0.314, 2.493, 8.392], [7.405, 8.448, 8.237], [1.68, 10.006, 10.171], [0.814, 1.424, 7.302], [8.409, 8.034, 5.41], [5.873, 8.886, 7.849], [4.568, 5.241, 10.193], [0.693, 5.272, 6.986], [6.135, 1.165, 14.201], [5.859, 1.808, 12.662], [3.574, 0.929, 6.194], [9.287, 2.164, 8.785], [5.365, 2.894, 10.077], [3.861, 0.274, 7.669], [4.838, 1.079, 15.194], [2.281, 0.068, 5.681], [0.407, 9.47, 9.33], [2.553, 7.393, 13.006], [0.411, 5.133, 12.082], [0.346, 7.676, 15.952], [0.95, 6.634, 9.712], [9.048, 1.326, 10.175], [7.782, 5.277, 12.584], [1.83, 10.064, 11.777], [7.872, 6.982, 7.733], [10.147, 10.115, 5.631], [5.003, 0.852, 5.395], [6.04, 9.117, 12.14], [10.555, 7.965, 9.798], [0.218, 3.897, 7.651], [6.443, 2.601, 11.31], [2.074, 1.214, 12.023], [9.927, 5.966, 6.215], [1.153, 6.205, 8.214], [2.807, 8.851, 12.234], [7.592, 0.254, 5.405], [1.182, 6.389, 12.823], [3.555, 4.084, 8.159], [7.541, 1.589, 10.653], [3.789, 6.497, 12.408], [7.114, 4.082, 11.673], [1.085, 2.341, 11.293], [6.264, 4.364, 6.4], [3.936, 6.576, 10.779], [9.624, 10.363, 9.749], [0.186, 5.468, 10.525], [4.898, 4.13, 9.072], [0.511, 9.682, 12.578], [6.743, 2.852, 5.95], [3.355, 4.049, 6.533], [10.031, 1.914, 11.335], [0.94, 9.397, 7.783], [4.732, 4.597, 5.845], [8.635, 9.6, 5.932], [7.324, 8.59, 9.859], [5.031, 9.241, 21.311], [7.3, 2.169, 14.77], [8.765, 2.273, 17.496], [6.051, 2.287, 17.456], [10.144, 4.008, 17.775], [7.8, 0.494, 23.071], [2.502, 9.239, 21.105], [1.26, 2.241, 22.694], [7.8, 7.497, 23.083], [8.859, 0.463, 19.428], [7.8, 3.99, 23.077], [5.357, 3.995, 23.12], [10.113, 0.522, 17.825], [5.356, 7.489, 23.122], [5.036, 2.243, 21.306], [8.848, 7.497, 19.513], [3.49, 2.243, 17.333], [8.868, 4.009, 19.435], [3.629, 3.906, 19.42], [1.164, 7.49, 19.3], [6.505, 2.242, 22.7], [10.278, 9.24, 21.314], [4.838, 3.98, 17.678], [3.323, 9.051, 17.166], [7.414, 2.292, 19.014], [5.358, 0.494, 23.122], [7.751, 5.75, 21.122], [6.504, 9.241, 22.703], [1.113, 3.9, 19.245], [3.688, 7.642, 19.408], [7.39, 9.241, 19.045], [1.255, 5.742, 22.696], [2.222, 2.21, 18.966], [2.29, 9.27, 19.037], [1.111, 0.536, 19.334], [3.917, 7.491, 21.591], [6.5, 5.742, 22.703], [0.794, 9.343, 17.612], [9.25, 0.378, 15.86], [9.164, 7.493, 21.604], [3.689, 0.431, 19.246], [7.75, 9.243, 21.118], [7.497, 5.759, 18.973], [5.034, 5.743, 21.303], [10.612, 3.995, 23.124], [8.968, 8.773, 14.392], [2.553, 7.495, 23.069], [4.819, 7.07, 15.568], [10.28, 5.745, 21.31], [2.239, 5.684, 19.036], [4.94, 0.646, 17.506], [8.705, 9.064, 17.507], [3.92, 3.993, 21.588], [1.324, 10.296, 15.012], [4.772, 4.237, 15.624], [2.507, 2.244, 21.105], [8.62, 10.223, 12.44], [2.553, 3.988, 23.062], [4.798, 7.486, 17.543], [3.922, 0.492, 21.588], [9.168, 3.994, 21.603], [10.613, 0.493, 23.123], [10.283, 2.245, 21.31], [1.258, 9.239, 22.695], [8.884, 5.806, 17.511], [9.17, 0.493, 21.6], [2.553, 0.489, 23.059], [3.647, 5.769, 17.65], [10.226, 7.435, 17.903], [2.504, 5.748, 21.109], [10.611, 7.49, 23.127], [7.755, 2.247, 21.116], [6.336, 4.052, 19.201], [2.515, 2.038, 14.993], [6.33, 7.502, 18.977], [0.801, 2.16, 17.355], [7.657, 9.112, 15.844], [6.083, 9.404, 17.158], [7.816, 6.886, 12.328], [9.385, 6.176, 14.919], [1.778, 8.789, 15.83], [1.279, 3.732, 12.157], [6.327, 0.491, 19.121], [2.572, 7.75, 14.55], [8.998, 2.242, 15.378], [6.782, 10.116, 14.368], [7.69, 8.842, 12.903], [0.843, 5.678, 17.557], [5.856, 5.66, 15.377], [7.333, 7.442, 15.668], [9.984, -0.118, 13.906], [6.185, 5.617, 17.262], [10.11, 1.723, 13.992], [7.168, 5.131, 14.084]]}, "run_times": ["melt and quench of 2 cells with the learned potential PET-MAD, 64 runs (166 atoms): 2,059 to 6,243 s each on 4 vCPUs (AMD EPYC, Intel Xeon).", "r²SCAN relaxation, 128 runs (166 atoms): 95 to 902 s each on 16 vCPUs (AMD EPYC, Intel Xeon).", "HSE06 single point, 4 runs (166 atoms): 474 to 616 s each on 16 vCPUs (AMD EPYC)."]}